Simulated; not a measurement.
{"formula": "TaVO4", "space_group": "I4_1md", "property": "refractive index and optical absorption", "method": {"name": "r²SCAN+U by independent particles, moved to HSE06's gap, without excitons, local fields, phonons or spin–orbit coupling", "program": "dft", "known_error": "We have no test on magnets, and in our tests on 54 other crystals with direct gaps over 1.2 eV, it missed the refractive index measured below the gap by 3% on average."}, "notes": ["The onsets share the error of HSE06's gap. In our tests on seven magnetic oxides of Ti or V, HSE06's gap was 0.9 to 2.2 eV wider than the measured one.", "Coordinates of k are in the reciprocal axes of the conventional cell.", "The remaining notes are on the crystal's structure and ground state.", "In our tests on oxides, the gap in r²SCAN with a U missed measured ones by 0.5 eV on average, and was about as often too wide as too narrow.", "r²SCAN+U can choose the wrong magnetic order, or give one to a crystal that really has none."], "caution": "Some of these results are doubtful; see the notes after them.", "values": {"refractive_index_at_long_wavelengths": 2.24, "electronic_permittivity": 5.03, "refractive_index_at_589_nm": 2.35, "birefringence_at_long_wavelengths": 0.032, "birefringence_at_589_nm": 0.002, "abbe_number": 11, "onset_of_direct_absorption_at_1_per_μm_eV": 2.85, "onset_above_band_gap_eV": 0.04, "onset_of_direct_absorption_at_10_per_μm_eV": 2.93, "direct_absorption_at_589_nm_per_μm": 0, "efficiency_of_an_ideal_solar_cell_0.5_μm_thick_by_direct_absorption_percent": 5.9}, "structure": {"cell": {"a": 6.614, "c": 6.09}, "sites": [["Ta", "4a", 0, 0, 0], ["V", "4a", 0, 0, 0.4882], ["O", "8b", 0, 0.2991, 0.4809], ["O", "8b", 0, 0.3022, 0.9948]], "relaxed_in": "r²SCAN+U (U = 1 eV on V)", "starting_structure": "a calculated one from the Materials Project"}, "ground_state": {"method": "r²SCAN+U", "program": "dft", "energy_above_hull_meV_per_atom": 0, "magnetic_order": "ferromagnetic"}, "notes_on_the_results": {"notes": ["Every transition is moved up by 1.49 eV, which makes the least direct gap 2.85 eV, as in HSE06. The band gap in HSE06 is 2.81 eV, and without phonons nothing is absorbed between the two.", "The transition across r²SCAN+U's least direct gap, at a point near k = (0, 0, 0.48), is weak: its Kane energy 2|p|²/m is 0.26 eV, as a mean over polarisations (0.39 across c and 0.00 along c). That is summed over the 2 transitions within about 0.03 eV of the lowest. The first transition at that point whose mean Kane energy is 1 eV or more lies 3.00 eV higher. But absorption is strong just above that gap, so the transition across the least direct gap doesn't describe the edge.", "Some polarisation reaches 1 per μm at 2.85 eV, and at 2.98 eV all of them do, a spread of 0.13 eV. By axis, it is first reached at 2.85 eV across c and 2.98 eV along c.", "Up to 10 eV, the mean ε₂, smoothed, has peaks of 2.7 at 3.2 eV and 6.2 at 7.7 eV.", "Sunlight (AM1.5G) offers 3.0 mA/cm² above the band gap of 2.81 eV, of which a film 500 nm thick on a mirror, with no reflection at its front, absorbs 2.6. With only the radiative loss of a perfect absorber with that gap, a film's efficiency would be 5.9%. That is as uncertain as the absorption near the edge.", "The shift exceeds the gap that it corrects, so the strength of the absorption near the edge is uncertain. Where that absorption is strong, the index is uncertain too, even at long wavelengths. In a magnet one shift for all transitions is crude, and those within an ion's own shell, which colour many such crystals, are missing."]}, "run_times": {"this_property": ["HSE06 single point with band energies (12 atoms, 4×4×4 k-mesh, bands at 7 k-points, spin-polarised): 2.8 min on 16 vCPUs (AMD EPYC).", "r²SCAN+U single point with independent-particle optics, 2 runs (12 atoms, 360 k-points, spin-polarised): 32 s (1 k-point for the optics, 36 empty bands) and 4.4 min (52 empty bands) on 4 vCPUs (AMD EPYC).", "Together these used 65 vCPU-minutes."]}}